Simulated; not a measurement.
{"formula": "Na2PbP2O7", "space_group": "P-1", "property": "quasiparticle band gap", "method": {"name": "G₀W₀ from r²SCAN, without phonons or spin–orbit coupling, but for the values that name the coupling", "program": "dft", "known_error": "In our tests on nine simple compounds of Tl, Pb or Bi, G₀W₀ from r²SCAN was 0.3 eV too wide on average with spin–orbit coupling."}, "notes": ["For the gap with spin–orbit coupling, each band edge is moved as the coupling moves it in r²SCAN.", "Excitons absorb light below this gap: by some tens of meV in a covalent semiconductor, by up to several tenths of an eV in an oxide, and by 1 to 4 eV where molecular ions or separate groups, such as NO₂⁻ or VO₄³⁻, hold them.", "The DFT code gives the quasiparticle levels, and our own scripts extrapolate them in plane waves and k-points and interpolate them onto a denser mesh of k-points.", "Coordinates of k are in the reciprocal axes of the conventional cell."], "structure": {"cell": {"a": 5.502, "b": 6.915, "c": 9.371, "alpha": 105.9, "beta": 96.77, "gamma": 108.7}, "sites": [["Na", "2i", 0.0909, 0.2856, 0.4927], ["Na", "2i", 0.3488, 0.6325, 0.2711], ["Pb", "2i", 0.1378, 0.1306, 0.8732], ["P", "2i", 0.2512, 0.6374, 0.8589], ["P", "2i", 0.4776, 0.8602, 0.6577], ["O", "2i", 0.0143, 0.6941, 0.8168], ["O", "2i", 0.2163, 0.4076, 0.7605], ["O", "2i", 0.2357, 0.0258, 0.342], ["O", "2i", 0.3257, 0.0134, 0.6748], ["O", "2i", 0.332, 0.6553, 0.5241], ["O", "2i", 0.3441, 0.6793, 0.027], ["O", "2i", 0.4962, 0.7978, 0.8137]], "relaxed_in": "r²SCAN", "starting_structure": "a measured one from the Crystallography Open Database"}, "values": {"band_gap_eV": 7.02, "gap_type": "direct, or nearly so", "valence_top_at": "zone-boundary point k = (0.5, −0.5, 0)", "conduction_bottom_at": "zone-boundary point k = (0.5, −0.5, 0)", "least_direct_gap_eV": 7.02, "numerical_error_eV": 0.11, "quasiparticle_weight_at_valence_top": 0.81, "quasiparticle_weight_at_conduction_bottom": 0.85, "gap_between_the_same_states_in_r²SCAN_eV": 4.82, "gap_between_the_same_states_with_bare_exchange_eV": 12.7, "band_gap_with_spin_orbit_eV": 6.7, "least_direct_gap_with_spin_orbit_eV": 6.7}, "ground_state": {"method": "r²SCAN", "program": "dft", "energy_above_hull_meV_per_atom": 0, "band_gap_eV": 4.82, "band_gap_with_spin_orbit_eV": 4.49, "magnetic_order": "none"}, "notes_on_the_results": {"notes": ["Other k-points, in another valley or along a flat band, lie so near an edge in energy that whether the gap is direct is too close to tell. Taken at face value, the valence band is about as high at the zone-boundary point k = (0.5, 0, 0) as at the zone-boundary point k = (0.5, −0.5, 0).", "On 18 k-points, with the screening and the empty bands cut off at 100 eV, G₀W₀'s gap is an unconverged 6.54 eV. Extrapolating the mesh, from 8 and 18 points, changes that by −0.04 eV. Extrapolating the basis, by runs with harder PAW files and cutoffs of up to 260 eV on a coarser mesh, and by a remainder that is fitted to higher cutoffs in small cells, changes it by +0.52 eV. The numerical error is about ±0.11 eV, mostly from the basis."]}, "run_times": {"this_property": ["G₀W₀@r²SCAN quasiparticle energies with their ground state, 3 runs (24 atoms): from 46 s (4 k-points, 802 bands, 100 eV screening cutoff) to 1.9 min (4 k-points, 865 bands, 105 eV screening cutoff) on 4 vCPUs (Intel Xeon), summing to 4.1 min.", "G₀W₀@r²SCAN quasiparticle energies with their ground state, 2 runs (24 atoms): 29 s (4 k-points, 1,615 bands, 165 eV screening cutoff) and 30 s (18 k-points, 802 bands, 100 eV screening cutoff) on 16 vCPUs (Intel Xeon).", "G₀W₀@r²SCAN quasiparticle energies with their ground state (24 atoms, 4 k-points, 3,104 bands, 260 eV screening cutoff): 1.8 min on 60 vCPUs (Intel Xeon).", "r²SCAN single point with band energies, 2 runs (24 atoms, 40 k-points): 10 s (bands at 2 k-points) and 12 s (bands at 10 k-points) on 16 vCPUs (Intel Xeon).", "r²SCAN+SOC single point with band energies (24 atoms, 40 k-points, with a search for the band edges over many further k-points): 36 s on 16 vCPUs (Intel Xeon).", "Together these used 2.6 vCPU-hours."]}}